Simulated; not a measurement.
{"material": "amorphous Si₇₅Y₁₉Al₆ oxide", "family": "silicate, aluminate and oxynitride glasses", "design": {"Al": 6, "Mg": 0, "Sr": 0, "La": 0, "Y": 19, "Sc": 0, "Ta": 0, "Ti": 0, "nitrogen": 0}, "nominal_atomic_percent": {"Si": 26.09, "Y": 6.61, "Al": 2.09, "O": 65.22}, "method": "A learned potential (a NEP fitted to r²SCAN) cooled 16 melts of about 400 atoms from 3988 K at 7 K/ps in LAMMPS. Anions were kept from pairing in the melts, and any percentage of N in the name is of the anions. The densities and neighbours are the potential's, at 300 K, over the 16 that stayed amorphous. The mean coordination counts the anions around a cation, which lie within 2.4 Å of Al, 2.1 Å of Si and 3 Å of Y. The neighbours are counted in the same way. The rest are means over small cells, which the potential quenched faster. r²SCAN in the DFT code relaxed the atoms without spin, in a cell whose volume the potential had set, and HSE06 was run on the result. A gap lies between a cell's highest filled and lowest empty levels at Γ, so tail and defect states count. The formation energy is from the elements' crystals and O₂ and N₂ molecules, with no correction. The quench is many orders of magnitude faster than any real melt's, and the glass has no hydrogen or pores, so a deposited film may be denser or lighter. This composition may crystallise or unmix when it is really melted.", "check_against_measurements": {"summary": "This method's density was compared with 56 measurements on bulk silicate, aluminate and oxynitride glasses, of which 23 were new after the potential's last refit. It was 4% low on average and 11% low at worst, in the only glass with Ta, and a change between two glasses was off by 3.7% (root mean square). Only one glass had Ti, and every one with nitrogen also had Mg, Sr, Sc, Y or La. The number density is the same quantity over the known mean mass, so it has the same errors. No deposited film was compared, and nor was any gap, formation energy or coordination number.", "properties": {"density": {"bar": "met", "least_change_taken_as_resolved": "8%"}, "number density": {"bar": "met", "least_change_taken_as_resolved": "8%"}}}, "density_g_per_cm3": {"mean": 2.754, "standard_error": 0.009}, "atoms_per_nm3": {"mean": 68.575, "standard_error": 0.194}, "mean_coordination": {"mean": 4.423, "standard_error": 0.007}, "formation_energy_ev_per_atom": {"mean": -3.072, "standard_error": 0.01}, "r2scan_gap_ev": {"mean": 4.744, "standard_error": 0.148}, "hse06_gap_ev": {"mean": 5.844, "standard_error": 0.145}, "each_glass_density_g_per_cm3": [2.727, 2.742, 2.773, 2.765, 2.754, 2.773, 2.723, 2.789, 2.738, 2.764, 2.712, 2.751, 2.758, 2.681, 2.804, 2.815], "neighbours": {"Al": {"O": {"number": 4.082, "distance_angstrom": 1.776}}, "Si": {"O": {"number": 4.001, "distance_angstrom": 1.627}}, "Y": {"O": {"number": 6.204, "distance_angstrom": 2.365}}}, "small_cells": {"asked": 6, "relaxed": 6, "with_hse06": 6, "whose_relaxation_ended_early": 0, "with_crystalline_order": 0}, "run_times": ["a learned potential's quench at 7 K/ps in LAMMPS, 4 melts to a run, 4 runs (400 to 402 atoms): 3,892 to 8,270 s each on 4 vCPUs (AMD EPYC).", "a learned potential's quench of 6 small cells in LAMMPS (78 atoms): 464 s on 4 vCPUs (AMD EPYC).", "r²SCAN relaxation, 6 runs (78 to 83 atoms): 27 to 90 s each on 16 vCPUs (AMD EPYC).", "r²SCAN single point, 6 runs (78 to 83 atoms): 6 to 12 s each on 16 vCPUs (AMD EPYC).", "HSE06 single point, 6 runs (78 to 83 atoms): 15 to 22 s each on 16 vCPUs (AMD EPYC, Intel Xeon)."]}